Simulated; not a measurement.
{"formula": "KNdW2O8", "space_group": "C2/m", "property": "orbital make-up of the electronic states", "method": {"name": "r²SCAN, with Löwdin's projections of the states", "program": "our DFT code", "known_error": "In our tests on 61 crystals, our DFT code and VASP agreed within 0.05 eV on a centre and 1 point on a share nine times in ten, but another choice of orbitals often changes a share by 10 to 60% of itself, and typically moves a centre by 0.1 eV, or by 0.3 for an early metal's d and 0.7 for a metal's p."}, "notes": ["Our DFT code projects the states on free atoms' orbitals, made orthogonal by Löwdin's method, and our own script averages over energy, so counts and shares are approximate.", "A shell's centre is the mean energy of the middle 80% of its filled states, over all its element's atoms, and its marks are the means around their 10% and 90% points. Its count includes its share of the bonds, so a formally empty shell has one too.", "What a shell has below the lowest energy that is counted, as in the 2s bands of N, O and F, is left out, so its count can be short.", "Energies are from the valence-band top, and states are counted down to −12 eV, or −17 for K 3p. A shell may have gaps between its marks, so its centre is a mean and needn't be a level. Weight in a distant band can pull a mark far out, and the centre too.", "The shares of the highest filled and the lowest empty state are means over any states that are degenerate with them. Those within 0.3 eV can differ, since a flatter band nearby can outweigh that state.", "The rest of the states lies in shells that aren't named, such as most elements' outer s, or in no orbital, as between the atoms. Most metals' empty p shells aren't projected on, so their neighbours' counts and shares take in part of that weight.", "The d shell of Nd is wide enough to take in part of the neighbours' states, so its weight in the filled states can be too high.", "These states are calculated without spin–orbit coupling, which would split W 5d.", "The remaining notes are on the crystal's structure and ground state.", "Nd is calculated as trivalent, with its 4f electrons held in the core, so their moment and levels are left out. Its PAW file is pslibrary's, regenerated with an added f projector that was set by agreement with VASP.", "The gap in r²SCAN is usually too narrow, but the 4f levels that are left out, above all Pr's and Tb's, can really lie inside a wide gap, and make the real one narrower still.", "The ground state's values with spin–orbit coupling are our DFT code's without it, plus the changes that VASP finds in r²SCAN, since our DFT code can't add it with our PAW files that hold 4f electrons in the core."], "values": {"filled_shells": {"K 3p": {"electrons_per_atom": 6.0, "centre_eV": -10.99, "lower_mark_eV": -11.1, "upper_mark_eV": -10.9}, "Nd 5d": {"electrons_per_atom": 1.1, "centre_eV": -2.85, "lower_mark_eV": -4.7, "upper_mark_eV": -0.8}, "W 5d": {"electrons_per_atom": 3.1, "centre_eV": -3.82, "lower_mark_eV": -5.0, "upper_mark_eV": -2.3}, "O 2p": {"electrons_per_atom": 4.8, "centre_eV": -2.07, "lower_mark_eV": -4.5, "upper_mark_eV": -0.4}}, "shares_within_0.3_eV_of_the_valence_band_top_percent": {"O 2p": 97, "Nd 5d": 1, "W 5d": 1, "the rest": 2}, "shares_within_0.3_eV_of_the_conduction_band_bottom_percent": {"W 5d": 60, "O 2p": 28, "Nd 5d": 8, "the rest": 4}, "shares_of_the_highest_filled_state_percent": {"O 2p": 97, "W 5d": 1, "the rest": 2}, "shares_of_the_lowest_empty_state_percent": {"W 5d": 53, "O 2p": 26, "Nd 5d": 16, "the rest": 5}}, "structure": {"cell": {"a": 10.217, "b": 10.813, "c": 7.51, "beta": 126.16}, "sites": [["K", "4i", 0.1885, 0, 0.5253], ["Nd", "4g", 0, 0.1957, 0], ["W", "4h", 0, 0.3352, 0.5], ["W", "4i", 0.2996, 0, 0.0558], ["O", "4i", 0.0768, 0, 0.896], ["O", "4i", 0.4846, 0, 0.6584], ["O", "8j", 0.0453, 0.2359, 0.3553], ["O", "8j", 0.1695, 0.373, 0.0659], ["O", "8j", 0.2185, 0.3742, 0.736]], "relaxed_in": "r²SCAN", "starting_structure": "a measured one from the Crystallography Open Database"}, "ground_state": {"method": "r²SCAN", "program": "our DFT code", "energy_above_hull_meV_per_atom": 0, "magnetic_order_without_4f_moments": "none"}, "notes_on_the_results": {"notes": ["The highest energy at which K 3p holds most of the states is −10.87 eV, and the next band begins 5.60 eV above that."]}, "run_times": {"this_property": ["Our DFT code, r²SCAN single point with density of states (24 atoms, 4×4×4 k-mesh, 9×9×9 k-mesh for the density of states): 57 s on 16 vCPUs (AMD EPYC)."]}}